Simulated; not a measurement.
{"conductor": "Ru (hcp)", "boundary": "Σ7 (0001) twist boundary", "disorientation_deg": 21.8, "guest": "Si", "series": ["The resistance that guests add to the Σ7 (0001) twist boundary of Ru (hcp)", "The resistance that Si adds to conductors' grain boundaries"], "method": "Landauer transmission at zero bias between two semi-infinite perfect crystals, from plane-wave PAW DFT in our DFT code, in r²SCAN, PBEsol and LAK (the meta-GGA of Lebeda, Aschebrock and Kümmel), all on one structure. The junction's potential comes from a slab of 161 atoms, with about 15 Å or more of each crystal, k-points that span 38 Å or more, a Gaussian smearing of 0.1 eV and no search for lower electronic states. Each crystal's potential comes from a bulk run of its own. The plane waves fade out smoothly around 450 eV in r²SCAN, 360 eV in PBEsol and 570 eV in LAK. The conductance per area, G, is averaged over the electrons' energies at 300 K, with the atoms at rest, and is summed over 655 inequivalent k-points in r²SCAN, which the program refined. With G₁ and G₂ the perfect crystals' ballistic conductances, the specific resistance is 1/G − (1/G₁ + 1/G₂)/2, a formula that takes the arriving electrons' directions to be randomised. 1 fΩ m² is 10⁻¹⁵ Ω m². Those sizes and methods are of the cell with 2.26 guests per nm². The clean boundary has the same cutoffs, in its own repeat.", "structure_found_by": "The clean boundary is flat, ordered and at 0 K. 5,149 trials on interatomic potentials, ranked by the learned potential PET-MAD, proposed its forms. r²SCAN relaxed the best in a periodic bicrystal, whose boundaries are about 13 Å apart, and this is the lowest that ended soundly, or the simplest that ties with it. It was then set between two perfect crystals at r²SCAN's lattice, which were held at the offset of that bicrystal's grains, and r²SCAN relaxed the 17 Å between them again, in a slab with about 7 Å or more of each. At 0.75 guests per nm², a learned potential proposed the guest's sites, r²SCAN relaxed 7 of them, and the lowest sound one was taken. Each denser cell starts from that site in a smaller repeat, with no new search, so it needn't be the lowest form at its coverage, and whether it would form wasn't calculated. Every cell was relaxed as a bicrystal with guests at one of its two boundaries, whose grains could part and slide, and then between perfect crystals as the clean one was. The guests are an ordered array, and not a random one. The dilute guest had no moment over 0.1 μB, so no cell has spin.", "tests": "On 15 ordered grain boundaries in 11 conductors, 25 Å of each crystal in the slab changed the resistance by at most 0.5%. Relaxing a region about 10 Å thicker around each of those boundaries changed its resistance by at most 2%. As a second code, SIESTA with TBtrans repeated 200 of our smaller ordered boundaries in PBEsol, on the same structures and by the same formula. Of those, 95 had a guest, and 183 were drawn at random. It gave no result on 2 more. Our DFT code's whole resistance differed from SIESTA's by a median 1.3%, and by at most 20%. In seven null tests, in which the guest was the host's own atom in a shaken supercell, the resistance came within 1.5% of the clean boundary's, and our margin for a real change is twice that. Without the refined run, what the guests add in the main method moved by a median 0.2% of the clean boundary's resistance, and by at most 3%, in 51 cells of 19 cases. A null test at copper's coherent twin was then 3.6% off, so without that run the margin is 7% at a boundary that reflects under a tenth.", "lab_check": "We found no usable measurement of what a known amount of an impurity adds to a boundary's resistance. On elemental metals' clean boundaries this method missed its lab check, as in earlier studies, since real polycrystals resisted up to several times as much.", "the_dilute_site": {"about": "In r²SCAN, PBEsol and RPBE, on r²SCAN's structures, scaled to each method's lattice, at a fixed length and at 0 K. A negative energy favours the boundary over the guest's lowest site in the bulk. In 20 tests, twice the area moved such an energy by about 0.04 eV on average (3 to 6% of the mean size), and by 0.2 eV at most. The lab check above isn't of these energies.", "sort": "in place of Ru", "distance_from_the_boundary's_plane_A": 1.25, "segregation_energy_eV": {"r²SCAN": -0.62, "PBEsol": -0.64, "RPBE": -0.6}}, "by_coverage": [{"guests_per_nm2": 0.75, "guests'_spacing_along_their_rows_and_between_those_A": [12.4, 10.8], "doubts": ["Some of these results are doubtful; see the notes after them."], "results": {"r²SCAN": {"specific_resistance_fOhm_m2": 0.638, "conductance_per_fOhm_m2": 0.8122, "perfect_crystal's_ballistic_conductance_per_fOhm_m2": 1.69, "percent_of_channels_reflected": 51.8, "percent_that_must_reflect_for_want_of_a_channel_at_the_same_wavevector_of_this_cell": 2.0, "program's_estimate_of_the_k_sum's_error_in_the_conductance_percent": 0.7}, "PBEsol": {"specific_resistance_fOhm_m2": 0.637, "conductance_per_fOhm_m2": 0.8107, "perfect_crystal's_ballistic_conductance_per_fOhm_m2": 1.68, "percent_of_channels_reflected": 51.6, "percent_that_must_reflect_for_want_of_a_channel_at_the_same_wavevector_of_this_cell": 2.0, "program's_estimate_of_the_k_sum's_error_in_the_conductance_percent": 0.8}, "LAK": {"specific_resistance_fOhm_m2": 0.643, "conductance_per_fOhm_m2": 0.8103, "perfect_crystal's_ballistic_conductance_per_fOhm_m2": 1.69, "percent_of_channels_reflected": 52.1, "percent_that_must_reflect_for_want_of_a_channel_at_the_same_wavevector_of_this_cell": 3.0, "program's_estimate_of_the_k_sum's_error_in_the_conductance_percent": 0.7}}, "clean_boundary's_specific_resistance_fOhm_m2": {"r²SCAN": 0.627, "PBEsol": 0.625, "LAK": 0.633}, "added_resistance_fOhm_m2": {"r²SCAN": 0.011, "PBEsol": 0.012, "LAK": 0.01}, "added_as_percent_of_the_clean": {"r²SCAN": 2, "PBEsol": 2, "LAK": 2}, "agreement": "The change is within our margin of 3% in every method.", "in_r²SCAN": {"guest's_neighbours_within_1.25_times_its_shortest_bonds_A": {"Ru": [2.4, 2.51, 2.53, 2.6, 2.63, 2.64, 2.74, 2.8, 2.8, 2.81]}, "widening_over_the_clean_boundary_A": -0.01, "grains'_slide_from_the_start_A": 0.01, "largest_change_in_a_distance_under_3.5_A_from_the_start_A": 0.02, "guest's_Bader_charge_e": 0.44}, "notes_on_the_results": {"doubts": ["In r²SCAN and PBEsol and LAK this cell or the clean one lacks the second, refined self-consistent run, so their difference is less sure."]}}, {"guests_per_nm2": 2.26, "guests'_spacing_along_their_rows_and_between_those_A": [7.2, 6.2], "doubts": ["Some of these results are doubtful; see the notes after them."], "results": {"r²SCAN": {"specific_resistance_fOhm_m2": 0.657, "conductance_per_fOhm_m2": 0.8002, "perfect_crystal's_ballistic_conductance_per_fOhm_m2": 1.69, "percent_of_channels_reflected": 52.5, "percent_that_must_reflect_for_want_of_a_channel_at_the_same_wavevector_of_this_cell": 4.0, "program's_estimate_of_the_k_sum's_error_in_the_conductance_percent": 0.7}, "PBEsol": {"specific_resistance_fOhm_m2": 0.656, "conductance_per_fOhm_m2": 0.7981, "perfect_crystal's_ballistic_conductance_per_fOhm_m2": 1.68, "percent_of_channels_reflected": 52.4, "percent_that_must_reflect_for_want_of_a_channel_at_the_same_wavevector_of_this_cell": 4.0, "program's_estimate_of_the_k_sum's_error_in_the_conductance_percent": 0.7}, "LAK": {"specific_resistance_fOhm_m2": 0.662, "conductance_per_fOhm_m2": 0.7983, "perfect_crystal's_ballistic_conductance_per_fOhm_m2": 1.69, "percent_of_channels_reflected": 52.9, "percent_that_must_reflect_for_want_of_a_channel_at_the_same_wavevector_of_this_cell": 4.0, "program's_estimate_of_the_k_sum's_error_in_the_conductance_percent": 0.6}}, "clean_boundary's_specific_resistance_fOhm_m2": {"r²SCAN": 0.627, "PBEsol": 0.625, "LAK": 0.633}, "added_resistance_fOhm_m2": {"r²SCAN": 0.03, "PBEsol": 0.031, "LAK": 0.029}, "added_as_percent_of_the_clean": {"r²SCAN": 5, "PBEsol": 5, "LAK": 5}, "agreement": "All 3 methods with a value have it raise the resistance, by 5%.", "in_r²SCAN": {"guest's_neighbours_within_1.25_times_its_shortest_bonds_A": {"Ru": [2.4, 2.52, 2.52, 2.62, 2.63, 2.63, 2.72, 2.8, 2.82, 2.83]}, "widening_over_the_clean_boundary_A": 0.0, "grains'_slide_from_the_start_A": 0.08, "largest_change_in_a_distance_under_3.5_A_from_the_start_A": 1.18, "guest's_Bader_charge_e": 0.43}, "notes_on_the_results": {"doubts": ["From its start at the searched site the grains slid by 0.1 Å, and neighbours' distances changed by up to 1.2 Å. So the boundary has changed its form, and the added resistance includes that.", "In r²SCAN and PBEsol and LAK this cell or the clean one lacks the second, refined self-consistent run, so their difference is less sure."]}}], "the_boundary": {"about": "In r²SCAN, for the clean boundary in the periodic bicrystal. A bond joins atoms within 3.24 Å. An atom is disturbed if its neighbours lie, as a root mean square, over a tenth of the shortest bond from their places in either grain.", "lattice_constants_A": [2.704, 2.704, 4.262], "energy_J_m2": 1.159, "excess_volume_A3_per_A2": 0.14, "repeat's_area_A2": 44.3, "the_boundary's_plane_is": "no mirror or glide plane", "disturbed_atoms_per_nm2": 31.6, "net_bonds_missing_per_nm2": 6.8, "shortest_distances_A": {"bicrystal": {"Ru–Ru": 2.48}, "bulk": {"Ru–Ru": 2.64}}}, "structure_at_2.26_guests_per_nm2": {"guest's_place_among_the_atoms_between_counted_from_0": 21, "repeat_in_the_plane_A": [[6.1959, -3.5772, 0.0], [6.1959, 3.5772, 0.0]], "lower_crystal": {"fills_the_heights_below_A": 4.333, "vectors_A": [[2.6554, -0.511, 0.0], [-0.8851, 2.5551, 0.0], [0.0, 0.0, 4.2623]], "atoms_A": [["Ru", -3.815, 5.088, 5.398], ["Ru", -2.634, 4.066, 7.53]]}, "atoms_between_A": [["Ru", 8.58, -2.065, 5.414], ["Ru", 7.69, 0.49, 5.406], ["Ru", 6.805, 3.044, 5.408], ["Ru", 5.923, -1.557, 5.414], ["Ru", 5.037, 1.001, 5.398], ["Ru", 10.349, -0.024, 5.409], ["Ru", 3.266, -1.044, 5.398], ["Ru", 4.454, -2.06, 7.538], ["Ru", 6.22, -0.03, 7.538], ["Ru", 8.869, -0.532, 7.546], ["Ru", 7.991, 2.015, 7.542], ["Ru", 3.554, 0.488, 7.546], ["Ru", 7.104, -2.578, 7.543], ["Ru", 5.324, 2.535, 7.561], ["Ru", 7.689, 0.491, 9.635], ["Ru", 5.044, 0.986, 9.641], ["Ru", 6.801, 3.025, 9.65], ["Ru", 3.258, -1.038, 9.663], ["Ru", 5.94, -1.556, 9.677], ["Ru", 8.588, -2.061, 9.677], ["Ru", 10.343, -0.011, 9.681], ["Si", 5.217, 2.464, 11.677], ["Ru", 4.449, -1.964, 11.756], ["Ru", 7.127, -2.616, 11.762], ["Ru", 8.849, -0.533, 11.786], ["Ru", 6.258, -0.049, 11.796], ["Ru", 7.982, 2.032, 11.791], ["Ru", 3.534, 0.459, 11.83], ["Ru", 5.976, 2.6, 13.955], ["Ru", 7.693, 0.536, 14.02], ["Ru", 4.999, 0.027, 14.068], ["Ru", 2.356, -0.428, 14.074], ["Ru", 9.465, -1.49, 14.088], ["Ru", 10.268, 1.021, 14.101], ["Ru", 6.762, -1.908, 14.11], ["Ru", 6.192, 1.076, 16.147], ["Ru", 0.881, 0.063, 16.152], ["Ru", 10.643, -0.479, 16.155], ["Ru", 7.98, -0.966, 16.164], ["Ru", 8.837, 1.592, 16.171], ["Ru", 5.291, -1.475, 16.167], ["Ru", 3.543, 0.559, 16.216], ["Ru", 7.664, 0.564, 18.277], ["Ru", 2.355, -0.456, 18.293], ["Ru", 9.447, -1.476, 18.294], ["Ru", 5.021, 0.058, 18.296], ["Ru", 5.908, 2.608, 18.292], ["Ru", 6.783, -1.99, 18.296], ["Ru", 10.324, 1.065, 18.296], ["Ru", 8.849, 1.584, 20.429], ["Ru", 0.885, 0.053, 20.427], ["Ru", 5.311, -1.478, 20.42], ["Ru", 3.539, 0.564, 20.433], ["Ru", 7.965, -0.967, 20.431], ["Ru", 6.198, 1.076, 20.436], ["Ru", 10.623, -0.457, 20.426]], "upper_crystal": {"fills_the_heights_above_A": 21.495, "vectors_A": [[2.6554, 0.511, 0.0], [-1.7702, 2.0441, 0.0], [0.0, 0.0, 4.2623]], "atoms_A": [["Ru", 2.656, 5.164, 16.167], ["Ru", 4.131, 4.653, 18.298]]}}, "run_times": ["r²SCAN relaxation between two leads, in our DFT code (105 atoms): 12 s on one H200.", "r²SCAN relaxation of a bicrystal and its third vector, in our DFT code, 2 runs (84 to 252 atoms): 19 to 24 s each on one H100.", "r²SCAN relaxation of a bicrystal and its third vector, in our DFT code, 2 runs (84 to 252 atoms): 40 to 160 s each on 32 vCPUs (AMD EPYC 9755).", "r²SCAN relaxation between two leads, in our DFT code, 2 runs (105 to 315 atoms): 19 to 43 s each on one H100.", "r²SCAN transmission in our DFT code, 3 runs (161 to 483 atoms): 102 to 1,086 s each on one H100.", "PBEsol transmission in our DFT code, 2 runs (161 to 483 atoms): 219 to 888 s each on one H100.", "LAK transmission in our DFT code, 3 runs (161 to 483 atoms): 118 to 2,773 s each on one H100.", "PBEsol transmission in our DFT code (161 atoms): 869 s on 32 vCPUs (AMD EPYC)."]}